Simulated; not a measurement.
{"formula": "CaBiCuS3", "space_group": "P2_1/m", "property": "elastic stiffness", "method": {"name": "r²SCAN, from the stresses under strains of about 1% with the atoms relaxed, at 0 K", "program": "dft", "known_error": "In our tests of r²SCAN on semiconductors and insulators without moments, the bulk modulus was typically 6% from the measured one (167 crystals), and the shear modulus 4%, mostly too high (57)."}, "notes": ["The constants are the independent ones, in Voigt's notation, with x along a and y in the plane of a and b.", "The first three moduli are a polycrystal's, as Hill's means of Reuss's and Voigt's bounds, and they give the sound speeds and the Debye temperature. The hydrostatic bulk modulus is a single crystal's, in the limit of zero pressure. The minimum conductivity is Cahill's estimate of what vibrations alone would carry in the same solid fully disordered, at high temperature, and isn't the crystal's.", "An elastically stable crystal can still have unstable vibrations.", "The values leave out spin–orbit coupling.", "The remaining notes are on the crystal's structure and ground state.", "r²SCAN puts Cu's and Ag's filled d levels too high, so such a compound's gap is typically 0.6 to 1.1 eV too narrow, and can close.", "With spin–orbit coupling a gap in r²SCAN is usually too narrow, so it needn't be nearer the real one than the gap without."], "structure": {"cell": {"a": 8.256, "b": 3.881, "c": 8.512, "beta": 101.06}, "sites": [["Ca", "2e", 0.1717, 0.25, 0.2329], ["Bi", "2e", 0.6644, 0.25, 0.1734], ["Cu", "2e", 0.0818, 0.25, 0.5799], ["S", "2e", 0.099, 0.25, 0.8647], ["S", "2e", 0.5873, 0.25, 0.8367], ["S", "2e", 0.789, 0.25, 0.5041]], "relaxed_in": "r²SCAN", "starting_structure": "a calculated one from the Alexandria database"}, "values": {"bulk_modulus_GPa": 58.3, "shear_modulus_GPa": 25.5, "young_modulus_GPa": 66.8, "poisson_ratio": 0.31, "elastically_stable": true, "elastic_constants_GPa": {"C11": 80.3, "C12": 35.4, "C13": 49.8, "C22": 124, "C23": 31.7, "C33": 90.3, "C44": 15.6, "C55": 23.7, "C66": 39.4, "C15": -3.1, "C25": -1.4, "C35": -1.3, "C46": 0.7}, "density_g_per_cm3": 5.07, "hydrostatic_bulk_modulus_GPa": 58.0, "bulk_modulus_bounds_GPa": [58.0, 58.7], "shear_modulus_bounds_GPa": [23.4, 27.6], "universal_anisotropy_index": 0.89, "bulk_over_shear_modulus": 2.29, "young_moduli_along_x_y_z_GPa": [49.8, 107, 58.5], "linear_compressibilities_along_x_y_z_per_TPa": [6.97, 4.66, 5.61], "longitudinal_sound_speed_km_per_s": 4.27, "transverse_sound_speed_km_per_s": 2.24, "mean_sound_speed_km_per_s": 2.51, "debye_temperature_K": 265, "minimum_lattice_thermal_conductivity_W_per_m_K": 0.61}, "ground_state": {"method": "r²SCAN", "program": "dft", "energy_above_hull_meV_per_atom": 57, "magnetic_order": "none"}, "run_times": {"this_property": ["r²SCAN relaxation in a fixed cell for the elastic constants, 9 runs (12 atoms, 72 k-points): from 14 s to 19 s (both of those: 6 steps) on 16 vCPUs (AMD EPYC), summing to 2.4 min."]}}